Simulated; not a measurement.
{"formula": "Cs2SnI6", "space_group": "Fm-3m", "property": "lattice thermal conductivity", "of": {"temperature_K": 600}, "method": {"name": "the phonons' Boltzmann equation with three-phonon, four-phonon and isotope scattering, and wave-like tunnelling between branches, on forces from r²SCAN+rVV10", "program": "The DFT code, phono3py 4.13 and FourPhonon 1.3, with our own scripts for the force constants", "known_error": "In our tests near 300 K, some in PBEsol, crystals that were too anharmonic for this method or had imaginary modes came out at 0.3 to 4 times the measured value."}, "notes": ["Wavevectors q are in the reciprocal axes of the conventional cell.", "The values leave out spin–orbit coupling."], "caution": "Some of these results are doubtful; see the notes after them.", "values": {"conductivity_W_per_m_K": null}, "structure": {"cell": {"a": 11.613}, "sites": [["Cs", "8c", 0.25, 0.25, 0.25], ["Sn", "4a", 0, 0, 0], ["I", "24e", 0.2474, 0, 0]], "relaxed_in": "r²SCAN+rVV10", "starting_structure": "a measured one from the Crystallography Open Database"}, "ground_state": {"method": "r²SCAN+rVV10", "program": "dft", "energy_above_hull_meV_per_atom": 0, "magnetic_order": "none"}, "notes_on_the_results": {"notes": ["The conductivity isn't settled, since in displacements as large as thermal motion's at 600 K the cubic forces are 37.1% of the harmonic ones, and we trust force constants of the lattice at rest only up to 30%. The fitted force constants give no imaginary phonon.", "Its phonons' widths are on average 36.5% of their frequencies, counting none as over 100%, where we trust this perturbation theory only up to 8%. Without four-phonon scattering, whose calculated rates are unsure once they are so high, the mean width would be 18.9%. The solution itself came to 0.13 W/(m K), as a mean over directions. That and the figures below may be far off, and count as no values. In our tests, crystals that were too anharmonic mostly came out at 0.4 to 0.9 times their measured conductivities, but CuI at 4 times. The force constants were fitted to the forces in 56 randomly displaced supercells, without the long-range forces of Born charges, for which the crystal's gap in r²SCAN+rVV10 is too narrow.", "The heat capacity is 0.95 MJ/(m³ K). In displacements as large as classical thermal motion's, the cubic forces are 37% of the harmonic ones. The strongest bonds set that figure, which says little of a loosely held atom. Over all the modes, most of which carry little heat, the phonons' widths are on average 36.5% of their frequencies, and would be 18.9% without four-phonon scattering. Four-phonon collisions make 40% of the scattering of those that carry the heat.", "Half of the heat is carried by phonons below 25 cm⁻¹, and nine tenths below 124, in a spectrum that reaches 178 and whose widest gap runs from 127 to 155. Half is carried by free paths of over 0.89 nm, in modes that hold 2.7% of the heat capacity. Half is carried by phonons that are faster than 1.1 km/s, and half by those that live longer than 0.82 ps. These medians follow whichever modes still carry the heat, so more scattering can raise them.", "By frequency, in steps of 20 cm⁻¹ from zero, the shares of the heat are 39, 32, 4, 3, 4, 8, 0, 2 and 8%. By branch, counted from the lowest at each wavevector, the first 6 carry 21, 20, 8, 3, 3 and 16%, and the other 21 together 29%.", "These are the 8 modes with the largest shares of the heat on this mesh of 1,331 wavevectors, each with its number of equivalent wavevectors, its frequency, speed and lifetime, and their joint share: branch 2 at q = (1/11, 1/11, 1/11), ×8, 5 cm⁻¹, 1.1 km/s, 13 ps, 3.1%; branch 1 at q = (1/11, 1/11, 1/11), ×8, 5 cm⁻¹, 1.1 km/s, 13 ps, 3.1%; branch 1 at q = (3/11, 1/11, 1/11), ×24, 10 cm⁻¹, 1.3 km/s, 4.3 ps, 3.0%; branch 2 at q = (3/11, 1/11, 1/11), ×24, 11 cm⁻¹, 1.3 km/s, 3.6 ps, 2.4%; branch 3 at q = (1/11, 1/11, 1/11), ×8, 11 cm⁻¹, 2.3 km/s, 2.2 ps, 2.3%; branch 2 at q = (2/11, 0, 0), ×6, 7 cm⁻¹, 1.4 km/s, 7.7 ps, 2.0%; branch 1 at q = (2/11, 0, 0), ×6, 7 cm⁻¹, 1.4 km/s, 7.7 ps, 2.0%; branch 1 at q = (2/11, 2/11, 0), ×12, 7 cm⁻¹, 0.94 km/s, 9.6 ps, 1.9%. The modes nearest Γ also stand for the longer waves that the mesh misses, so their shares, and those of the lowest frequencies, depend on the mesh. The four-phonon rates are sampled at random, so the lifetime and share of a mode that is scattered mostly that way can be far off.", "It would be 51% higher without four-phonon scattering, the same with one isotope of each element, and the same by relaxation times, which treat every collision as resisting the flow. Tunnelling between modes gives 56% of it, or 0.08 W/(m K), which is left out of the shares of the heat above. Our own correction for the longest sound waves, which phono3py's mesh samples poorly, gives 3% of the conductivity. In grains of 100 nm, whose walls scatter every phonon, it is 0.13 W/(m K), or 100% as much. That includes 0.08 W/(m K) of tunnelling, which was calculated again with the walls' scattering added to the modes' widths. Of the heat in those grains, tunnelling aside, half is carried below 25 cm⁻¹ and nine tenths below 156, and the lowest three branches carry 48%. Tunnelling isn't calculated again for the mean values without four-phonon scattering and with one isotope of each element, but is held at 0.08 W/(m K).", "By the fitted force constants, the lowest optical mode at Γ is 13 cm⁻¹, with 100% of its kinetic energy on I; and the lowest mode of the waves that double the cell, at X, is 16 cm⁻¹, moving the atoms mostly across the wavevector, with 100% of its kinetic energy on I. Under 40 cm⁻¹ the fit can be off by tens of cm⁻¹, and can hide a weak instability. A mode can be low because its atoms are heavy, so these shares needn't show which atom is held most loosely.", "At 600 K its phonons are strongly damped. Heat then also shifts their frequencies, which is left out, and can change the value by a third or more.", "A separate calculation of its harmonic spectrum, by frozen waves, found no imaginary mode at its own wavevectors.", "The remaining notes are on the crystal's structure and ground state.", "In r²SCAN+rVV10, a gap as narrow as this crystal's is often half the real one, or less."]}, "run_times": {"this_property": ["Drawing of randomly displaced supercells: 1 s on 4 vCPUs (AMD EPYC).", "r²SCAN+rVV10 single point, 60 runs: from 13 s (36 atoms, 9 k-points) to 60 s (45 atoms, 18 k-points) on 16 vCPUs (AMD EPYC), summing to 28 min.", "phono3py and FourPhonon, phonon Boltzmann transport with three-phonon scattering and randomly sampled four-phonon processes, after a fit of force constants to given forces (9 atoms, 1,331 three-phonon q-points): 78 s on 16 vCPUs (Intel Xeon).", "Together these used 7.7 vCPU-hours."]}}